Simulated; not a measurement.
{"material": "amorphous Y₃₆Zr₃₅La₂₉ oxide", "nominal_atomic_percent": {"La": 10.84, "O": 62.62, "Y": 13.46, "Zr": 13.08}, "how_its_cells_were_made": "The learned potential PET-MAD-S 1.6 cooled 6 melts of about 99 atoms (starting temperature 4100 to 4500 K) at 90 to 290 K/ps, with its pressure corrected to DFT's, to 45% of their starting temperature, and then to 300 K in a few ps. VASP, in r²SCAN+rVV10 without spin, then relaxed each glass's atoms and volume at 0 K. Springs kept the hot anions from pairing. So fast a quench leaves more disorder than a real glass has, and the composition may really crystallise or unmix.", "cell": "Number 2 of 6. One cell's values scatter about the glass's.", "atoms_in_the_cell": {"La": 10, "O": 62, "Y": 14, "Zr": 13}, "structure": {"method": "A learned potential's quench, last relaxed in r²SCAN+rVV10 by our DFT code.", "cubic_cell_side_angstrom": 11.299, "positions_angstrom": {"La": [[8.62, 7.11, 2.93], [10.62, 9.26, 5.66], [6.58, 5.5, 7.51], [3.4, 3.26, 9.57], [7.0, 9.57, 7.81], [6.14, 5.59, 0.21], [3.09, 3.82, 1.99], [0.38, 9.31, 0.78], [3.22, 10.95, 10.08], [8.51, 11.2, 2.61]], "O": [[7.4, 1.5, 4.13], [8.31, 8.45, 4.97], [2.85, 2.16, 0.37], [4.96, 7.63, 0.29], [2.78, 6.91, 7.56], [3.51, 5.19, 11.17], [11.09, 7.41, 7.14], [0.62, 8.16, 3.37], [8.16, 10.4, 9.68], [3.86, 10.65, 3.5], [9.77, 1.48, 8.23], [9.53, 9.13, 1.67], [7.12, 10.15, 0.86], [4.7, 11.16, 0.76], [5.5, 10.11, 9.5], [7.89, 7.49, 9.01], [0.36, 10.26, 7.81], [6.49, 10.18, 3.58], [9.44, 5.49, 10.29], [7.57, 1.61, 10.16], [6.77, 0.7, 6.83], [1.23, 10.83, 4.44], [2.04, 1.32, 8.77], [2.24, 8.66, 10.55], [0.53, 6.17, 9.41], [3.72, 1.51, 5.9], [9.08, 10.36, 7.08], [8.67, 6.09, 6.88], [5.72, 7.46, 6.59], [10.78, 4.51, 7.27], [1.96, 8.97, 5.89], [8.32, 4.84, 3.96], [8.06, 3.5, 1.36], [9.89, 11.27, 4.5], [4.9, 3.69, 7.73], [3.07, 8.66, 1.93], [10.08, 2.81, 4.72], [3.95, 8.04, 4.62], [11.1, 3.28, 10.45], [2.71, 4.88, 4.94], [6.14, 7.42, 3.28], [0.62, 1.57, 6.15], [1.81, 11.1, 1.13], [5.21, 9.93, 6.06], [4.72, 2.05, 3.0], [3.08, 9.76, 8.06], [10.93, 0.03, 10.74], [7.62, 7.06, 0.93], [6.92, 4.27, 9.57], [5.39, 4.36, 5.12], [2.74, 6.12, 2.48], [4.94, 1.47, 9.69], [1.79, 1.88, 2.95], [7.97, 3.38, 6.72], [10.4, 1.56, 2.25], [0.92, 6.9, 0.79], [2.22, 3.87, 7.48], [10.19, 5.82, 1.8], [11.06, 5.53, 4.53], [10.38, 8.54, 9.77], [0.72, 4.17, 1.63], [5.3, 4.81, 2.25]], "Y": [[5.31, 9.21, 1.83], [5.47, 0.52, 4.87], [1.22, 5.64, 6.52], [1.25, 8.3, 8.62], [8.7, 3.34, 10.56], [0.32, 2.64, 8.1], [8.41, 8.62, 11.0], [2.09, 0.04, 6.72], [0.62, 1.68, 0.64], [9.85, 3.74, 2.66], [8.76, 1.21, 6.07], [6.59, 3.42, 3.36], [6.5, 2.27, 8.3], [4.46, 6.02, 3.94]], "Zr": [[3.39, 0.72, 2.12], [0.71, 6.18, 2.83], [0.22, 1.28, 4.17], [3.71, 3.48, 6.08], [9.77, 6.69, 8.58], [11.26, 5.32, 11.12], [3.77, 8.4, 6.71], [6.39, 0.08, 10.69], [2.39, 9.2, 3.84], [9.38, 4.52, 5.77], [10.05, 10.89, 8.94], [3.03, 7.17, 0.48], [6.34, 8.61, 4.85]]}}, "density": {"method": "The volume that VASP's r²SCAN+rVV10 gave after the learned potential's quench.", "known_error": "It was 4% from the measured density (root mean square) in 45 oxide glasses and dense films.", "g_per_cm3": 5.54}, "thermal_conductivity": {"method": "Calculated by the harmonic theory of Allen and Feldman, in r²SCAN+rVV10 without spin, by our plane-wave PAW DFT code. That relaxed the cell's atoms again at its volume, to 0.003 eV/Å, and found its force constants by perturbation theory, at 500 eV and Γ. They were interpolated to 4×4×4 wavevectors, with the long-ranged forces of the Born charges. A mode's diffusivity sums its couplings to the others by the heat flux, and we gave that sum's delta function a Gaussian's standard deviation of 1 meV, which is four spacings of the lower half of the modes. The modes have Bose–Einstein statistics, and the structure is frozen at every temperature. Anharmonicity, the long free paths of sound waves, any electrons' heat and a film's interfaces are left out.", "known_error": "It usually reads low, and it failed its check on films. For about 55 bulk oxide glasses at room temperature, it gave a median 0.8 of the measured value, and 0.65 to 1.1 for eight in ten. About a quarter of those were measured as diffusivities, which we multiplied by our own heat capacities. For 19 oxide and nitride films the median was 0.8 too, but that range was 0.5 to 1.6, and it predicted the changes between one laboratory's films no better than assuming none. In–Zn and In–Ga–Zn oxides read 0.45 to 0.75, and no oxide of Hf or Zr could be checked. Other temperatures are nearly unchecked, and the cold values can be much lower still, as Si₃N₄'s was at 100 K.", "at_300_k_w_per_m_k": 0.852, "along_x_y_and_z_at_300_k_w_per_m_k": [0.888, 0.862, 0.806], "by_temperature_w_per_m_k": {"100 K": 0.44, "150 K": 0.608, "200 K": 0.723, "250 K": 0.8, "300 K": 0.852, "400 K": 0.913, "500 K": 0.946, "600 K": 0.965}}, "dielectric_response": {"method": "Perturbation theory in r²SCAN+rVV10 by our DFT code, on a shifted 2×2×2 mesh, with the ions' part from the harmonic modes at Γ. One soft mode can dominate that part in a cell.", "known_error": "These weren't themselves checked against measurements. In 356 oxide cells both constants were a median 2% above those of a method in VASP, whose static constant erred by about 25% against measured oxides. That one was 1.6 to 1.8 times too high for five of nine films with much La or Zr, and only 0.4 to 0.6 of the four highest measured constants, those of Nb₂O₅, SrTa₂O₆, LaLuO₃ and a bismuth borate.", "electronic_dielectric_constant": 4.21, "static_dielectric_constant": 20.5, "mean_born_charges_e": {"La": 4.16, "O": -2.54, "Y": 3.76, "Zr": 4.84}}, "notes_on_the_results": {"remarks": ["1 of the 6 melts showed Bragg peaks at first, and ended amorphous only when cooled again, faster."]}, "run_times": ["r²SCAN+rVV10 relaxation, perturbation theory with a field and Allen–Feldman sums in our DFT code (99 atoms): 668 s on 16 vCPUs (AMD EPYC)."]}